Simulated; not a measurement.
{"formula": "ScNi2Al4", "space_group": "Pnma", "property": "optical response and colour of a metal", "method": {"name": "r²SCAN", "program": "dft", "known_error": "In our tests on 21 metals, its reflectance near 633 nm missed the measured one by 4 percentage points in the median, but by 19 to 28 in copper, TiN and AuAl₂, and in an earlier test by 38 in VN."}, "notes": ["The spectrum is that of independent particles, without local fields or spin–orbit coupling. The free electrons' damping isn't calculated, but taken as 0.1 eV. The transitions between bands are smeared by 0.1 eV, and their lifetimes, which would smooth peaks and dips, are left out.", "A reflectance is a flat surface's at normal incidence, and the colour is that of its mirror reflection in daylight. They and ε are means over polarisations. The film is free-standing and has that mean ε, and the sunlight is AM1.5G. The sphere is far smaller than the wavelength, and a value for a range is a mean over photon energy. The dip is the lowest clear local minimum from 390 to 750 nm, and its place is only rough.", "The lowest plasmon is taken as the first energy at which ε₁ rises through zero with an ε₂ under 2, or under 5 if that zero is sharp. The strongest peak of energy loss can lie far higher. Over 8 eV ε₁ often grazes zero, so the plasmon can be many eV wide, and another zero could have counted. Its energy hasn't been tested against measurement."], "values": {"unscreened_plasma_energy_of_free_electrons_eV": 4.29, "least_unscreened_plasma_energy_over_polarisations_eV": 2.2, "polarisation_of_plasmon_and_onset": "along b", "lowest_plasmon_eV": 16.66, "interband_onset_eV": null, "reflectance_percent": {"450 nm": 50, "550 nm": 47, "633 nm": 47, "650 nm": 48}, "permittivity_at_633_nm": {"ε1": 1.1, "ε2": 15}, "dip_in_reflectance": {"wavelength_nm": 570, "reflectance_percent": 47}, "interband_ε2": {"0.5 eV": 69, "0.75 eV": 47, "1 eV": 33, "1.25 eV": 27, "1.5 eV": 20, "2 eV": 15, "3 eV": 17, "5 eV": 9.9}, "colour_CIELAB": {"L*": 74, "a*": 1, "b*": -3, "C*": 3}, "sunlight_absorbed_by_an_opaque_piece_percent": 40, "daylight_through_a_10_nm_film_percent": 28, "width_of_hyperbolic_range_eV": 0.0, "absorption_of_a_small_sphere_in_water_um2_per_um3": {"400 to 700 nm": 15, "700 to 1350 nm": 6.3}, "mean_interband_ε2_from_800_to_2500_nm": 36}, "structure": {"cell": {"a": 16.457, "b": 4.019, "c": 6.251}, "sites": [["Sc", "4c", 0.1404, 0.25, 0.0215], ["Ni", "4c", 0.2165, 0.25, 0.5334], ["Ni", "4c", 0.4589, 0.25, 0.7416], ["Al", "4c", 0.0716, 0.25, 0.5017], ["Al", "4c", 0.3039, 0.25, 0.2349], ["Al", "4c", 0.3127, 0.25, 0.8238], ["Al", "4c", 0.4687, 0.25, 0.3481]], "relaxed_in": "r²SCAN", "starting_structure": "a calculated one from the Alexandria database"}, "ground_state": {"method": "r²SCAN", "program": "dft", "energy_above_hull_meV_per_atom": 54, "magnetic_order": "none"}, "notes_on_the_results": {"notes": ["The free electrons' plasma energy is 4.29 eV (2.2 along a, 6.0 along b and 3.8 along c). The plasmon is given for light polarised along b, where the crystal conducts best. That polarisation's ε₁ first rises through zero at 1.88 eV, but with an ε₂ of 9.7 that is too damped to count as a plasmon. The lowest zero that is sharp, or has little loss, is the plasmon at 16.66 eV.", "For light polarised along b, the ε₂ of the transitions between bands is already over 1 at 0.3 eV, the lowest energy that is looked at, so no onset is given. A clear window, in which it stays under 1 just above the plasmon, is looked for only where the plasmon lies under 5 eV.", "At 633 nm, by axis, ε is 2.9 + 17i along a, 1.4 + 10i along b and −1.1 + 17i along c. Depending on the polarisation, it reflects 49% along a, 40% along b and 52% along c, a contrast of 12 points.", "The absorption of a small sphere of it in water has no strong, clear peak between 0.5 and 5 eV, but rises to 55 μm² per μm³ by 5 eV. The sphere's plasmon needs ε₁ near −3.5 and a small ε₂.", "From 2.57 eV to 3.26 eV, ε₁ is negative for one polarisation and positive for another, and that is the widest of several such stretches. But to count as hyperbolic it has to be larger in size than ε₂ in both, and no such range is 0.05 eV wide. Within that stretch it comes nearest at 3.06 eV, where ε is −1.3 + 15i along a, 3.1 + 17i along b and −3.2 + 18i along c."]}, "run_times": {"this_property": ["r²SCAN single point with independent-particle optics (28 atoms, 140 k-points, 70-point k-mesh for the optics, 310 bands, k·p interpolation between the k-points): 67 s on 16 vCPUs (AMD EPYC)."]}}